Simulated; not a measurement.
{"formula": "HgAs2S4", "space_group": "C2/m", "property": "relaxed structure and formation energy", "method": {"name": "r²SCAN+rVV10", "program": "dft", "known_error": "On layered crystals in our tests, it missed measured formation enthalpies by 0.08 eV per atom and volumes by 1.9% on average. Its competing phases and elements may have used any of our builds. Put on one zero, their energies agreed within 0.13 meV per atom in nine of ten, but about one magnetic run in fifty ended in another state."}, "notes": ["A learned potential took the relaxation's first steps, and DFT finished it. No distortion of lower symmetry was looked for, except any that an order of spins or orbitals brings, so the crystal may be unstable against one.", "The values with spin–orbit coupling rest on a further run, with no atom moved. All the others leave it out.", "The hull is built from a list of measured and predicted phases of these elements, in the same method. Most of those were relaxed by a learned potential and then loosely by DFT, which in a few left the potential's cell as it was.", "A label such as Hg1 counts that element's sites, in the structure's order.", "Our list of phases has no other structure of this formula, so none was compared.", "The gap in r²SCAN+rVV10 is typically 20 to 30% too narrow, by our tests."], "values": {"formation_energy_eV_per_atom": -0.133, "energy_above_hull_meV_per_atom": 59, "cohesive_energy_eV_per_atom": 2.87, "band_gap_eV": 1.45, "gap_is_direct": true, "least_direct_gap_eV": 1.45, "density_g_per_cm3": 5.04, "volume_Å3_per_atom": 22.53, "magnetic_order": "none", "formation_energy_with_spin_orbit_eV_per_atom": -0.135, "band_gap_with_spin_orbit_eV": 1.44, "least_direct_gap_with_spin_orbit_eV": 1.44, "dimensions_of_bonding": 2, "is_polar": false, "nearest_neighbours_Å": {"As–S": 2.26, "Hg–S": 2.36}, "neighbours": {"Hg1 and Hg2": "6 S (2 at 2.36 to 2.37 and 4 at 3.15 Å, the nearest two 180° apart)", "As1 and As2": "5 S (1 at 2.26 to 2.27 and 4 at 2.57 to 2.65 Å) [AsS₅ square pyramid]", "S1 and S2": "1 Hg at 2.36 to 2.37 Å and 2 As at 2.57 Å", "S3 and S4": "3 As (1 at 2.26 to 2.27 and 2 at 2.64 to 2.65 Å) and 2 Hg at 3.15 Å"}, "shortest_distances_of_other_pairs_Å": {"Hg–Hg": 3.71}, "lowest_mixture_of_other_formulas": [{"formula": "As2S3", "space_group": "P2_1/c", "share_of_atoms": 0.714, "formation_energy_eV_per_atom": -0.172, "structure_is_from": "the Materials Project"}, {"formula": "HgS", "space_group": "P3_221", "share_of_atoms": 0.286, "formation_energy_eV_per_atom": -0.242, "structure_is_from": "the Materials Project"}], "energy_above_that_mixture_meV_per_atom": 59}, "structure": {"cell": {"a": 14.369, "b": 3.712, "c": 13.481, "beta": 118.66}, "sites": [["Hg", "2a", 0, 0, 0], ["Hg", "2c", 0, 0, 0.5], ["As", "4i", 0.2374, 0, 0.3805], ["As", "4i", 0.3468, 0, 0.1217], ["S", "4i", 0.0149, 0, 0.8322], ["S", "4i", 0.1657, 0, 0.6658], ["S", "4i", 0.3018, 0, 0.9361], ["S", "4i", 0.3609, 0, 0.5658]], "relaxed_in": "r²SCAN+rVV10", "before_relaxation": {"source": "a guess, made by putting other elements into another crystal's structure, and relaxing or resizing it with learned potentials", "space_group": "C2/m", "cell": {"a": 14.574, "b": 3.731, "c": 14.336, "beta": 118.59}, "sites": [["Hg", "2a", 0, 0, 0], ["Hg", "2c", 0, 0, 0.5], ["As", "4i", 0.2428, 0, 0.39], ["As", "4i", 0.3467, 0, 0.1115], ["S", "4i", 0.018, 0, 0.8436], ["S", "4i", 0.1646, 0, 0.6562], ["S", "4i", 0.3012, 0, 0.938], ["S", "4i", 0.3607, 0, 0.5635]]}}, "notes_on_the_results": {"notes": ["Through its 6 S, each Hg shares edges with 2 Hg and 6 As, and corners with 4 As. Through its 5 S, each As shares edges with 3 Hg and 4 As, and corners with 2 Hg.", "The strongest bonds, judged by their lengths, form layers, and the shortest contact between those is S–S at 3.20 Å.", "The formation energy is relative to solid Hg, grey As and orthorhombic S₈.", "No moments survive from a start with parallel spins.", "The band gap is direct, at the zone-boundary point k = (1, 0, 0). Here k is in the reciprocal axes of the conventional cell."]}, "run_times": {"relaxation_and_ground_state": ["The learned potential PET-MAD, first guess at the structure, which DFT may not use (14 atoms): 12 s on 4 vCPUs (Intel Xeon).", "r²SCAN+rVV10 single point, 2 runs (14 atoms, 36 k-points): 11 s and 30 s (spin-polarised) on 4 vCPUs (Intel Xeon).", "r²SCAN+rVV10 relaxation, 2 runs (14 atoms): 7 s (144 k-points, 4 steps) and 18 s (36 k-points, 9 steps) on 16 vCPUs.", "r²SCAN+rVV10 single point with band energies (14 atoms, 36 k-points, bands at 98 k-points): 13 s on 16 vCPUs (Intel Xeon).", "r²SCAN+rVV10 single point with band energies (14 atoms, 36 k-points, bands at 17 k-points): 22 s on 4 vCPUs (Intel Xeon).", "r²SCAN+rVV10+SOC single point with band energies (14 atoms, 36 k-points, bands at 11 k-points): 15 s on 16 vCPUs (Intel Xeon).", "Together these used 19 vCPU-minutes."]}}